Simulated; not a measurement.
{"formula": "LaNiAu", "space_group": "C2/m", "property": "relaxed structure and formation energy", "method": {"name": "r²SCAN", "program": "dft", "known_error": "On alloys and other crystals with few anions or none in our tests, it missed measured formation enthalpies by 0.05 eV per atom and volumes by 1.5% on average. Its competing phases and elements may have used any of our builds. Put on one zero, their energies agreed within 0.13 meV per atom in nine of ten, but about one magnetic run in fifty ended in another state."}, "notes": ["A learned potential took the relaxation's first steps, and DFT finished it. No distortion of lower symmetry was looked for, except any that an order of spins or orbitals brings, so the crystal may be unstable against one.", "The values with spin–orbit coupling rest on a further run, with no atom moved. All the others leave it out.", "The hull is built from a list of measured and predicted phases of these elements, in the same method. Most of those were relaxed by a learned potential and then loosely by DFT, which in a few left the potential's cell as it was.", "In our tests the cohesive energies of 22 transition metals missed by 0.4 eV per atom on average, and a compound carries its elements' errors in proportion.", "The states at the Fermi level are averaged over about 0.1 eV.", "The formation energy is relative to double hcp La, ferromagnetic fcc Ni and fcc Au.", "Our list of phases has no other structure of this formula, so none was compared."], "values": {"formation_energy_eV_per_atom": -0.573, "energy_above_hull_meV_per_atom": 63, "cohesive_energy_eV_per_atom": 4.57, "band_gap_eV": 0.0, "states_at_fermi_level_per_eV_per_atom": 0.65, "unenhanced_sommerfeld_coefficient_mJ_per_K2_per_mol_of_atoms": 1.54, "density_g_per_cm3": 9.85, "volume_Å3_per_atom": 22.17, "magnetic_order": "none", "formation_energy_with_spin_orbit_eV_per_atom": -0.582, "band_gap_with_spin_orbit_eV": 0.0, "states_at_fermi_level_with_spin_orbit_per_eV_per_atom": 0.65, "dimensions_of_bonding": 3, "is_polar": false, "nearest_neighbours_Å": {"Ni–Ni": 2.3, "Ni–Au": 2.55, "La–Ni": 3.1}, "neighbours": {"La": "6 Ni (2 at 3.10 and 4 at 3.14 Å), 6 Au (4 at 3.16 to 3.18 and 2 at 3.58 to 3.89 Å) and 6 La at 4.00 to 4.13 Å", "Ni": "2 Ni at 2.30 and 2.31 Å (120° apart), 1 Au at 2.55 Å and 6 La (2 at 3.10 and 4 at 3.14 Å)", "Au": "1 Ni at 2.55 Å, 2 Au at 2.76 Å and 5 La (2 at 3.16, 2 at 3.18 and 1 at 3.58 Å)"}, "lowest_mixture_of_other_formulas": [{"formula": "La3Au4", "space_group": "R-3", "share_of_atoms": 0.467, "formation_energy_eV_per_atom": -0.904, "structure_is_by_analogy": true}, {"formula": "LaNi5", "space_group": "P6/mmm", "share_of_atoms": 0.4, "formation_energy_eV_per_atom": -0.235, "structure_is_from": "the Materials Project"}, {"formula": "LaAu", "space_group": "Cmcm", "share_of_atoms": 0.133, "formation_energy_eV_per_atom": -0.9, "structure_is_from": "the Materials Project"}], "energy_above_that_mixture_meV_per_atom": 63}, "structure": {"cell": {"a": 16.442, "b": 4.13, "c": 3.997, "beta": 101.48}, "sites": [["La", "4i", 0.1109, 0, 0.3478], ["Ni", "4i", 0.4643, 0, 0.2202], ["Au", "4i", 0.3062, 0, 0.08]], "relaxed_in": "r²SCAN", "before_relaxation": {"source": "a calculated one from the Alexandria database", "space_group": "C2/m", "cell": {"a": 16.558, "b": 4.087, "c": 4.025, "beta": 97.77}, "sites": [["La", "4i", 0.1089, 0, 0.3228], ["Ni", "4i", 0.4631, 0, 0.2287], ["Au", "4i", 0.3049, 0, 0.1204]]}}, "notes_on_the_results": {"notes": ["No lower state came from starting with parallel or opposed spins."]}, "run_times": {"relaxation_and_ground_state": ["The learned potential PET-OMat, first guess at the structure, which DFT may not use (6 atoms): 11 s on 4 vCPUs (Intel Xeon).", "r²SCAN single point, 8 runs (6 atoms): from 10 s (243 k-points, light settings) to 33 s (243 k-points, spin-polarised, light settings) on 4 vCPUs (AMD EPYC), summing to 2.4 min.", "r²SCAN single point, 4 runs (12 atoms, 144 k-points, spin-polarised, light settings): 19 to 32 s each on 16 vCPUs (AMD EPYC), summing to 95 s.", "r²SCAN relaxation, 3 runs (6 atoms): from 9 s (320 k-points, 2 steps) to 33 s (675 k-points, 8 steps) on 16 vCPUs (AMD EPYC), summing to 61 s.", "r²SCAN single point with band energies (6 atoms, 320 k-points, bands at 432 k-points): 11 s on 16 vCPUs (AMD EPYC).", "r²SCAN single point with density of states (6 atoms, 144 k-points, 1,152-point k-mesh for the density of states): 14 s on 16 vCPUs (AMD EPYC).", "r²SCAN+SOC single point with density of states (6 atoms, 144 k-points, 1,152-point k-mesh for the density of states): 31 s on 16 vCPUs (AMD EPYC).", "Together these used 67 vCPU-minutes."]}}